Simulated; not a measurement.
{"formula": "Na2ZnSi2O6", "space_group": "C2/c", "property": "Bader charges", "method": {"name": "r²SCAN, with Bader's analysis of the density", "program": "our DFT code", "known_error": "In our tests on over 100 crystals, our DFT code's and VASP's mean charges of an element differed by 0.01 e in the median, and by about 0.3 e at most, in perchlorates, where our DFT code's match a calculation with all the electrons."}, "notes": ["Sites are numbered by element in the order of the structure's list, and are given only where an element's atoms differ by 0.05 e or more.", "A Bader charge is not an oxidation state: in a salt it's usually smaller, and in an alloy it also counts how the atoms share the space.", "Our own script averages the atoms' charges, and gives any maximum of the density on a bond between two like atoms of a non-metal or metalloid to those atoms.", "The remaining notes are on the crystal's structure and ground state.", "A real form can lie above another if it is made at high pressure or temperature. DFT can also misrank two forms, as r²SCAN puts rutile above anatase, and hcp Co above bcc.", "The gap in r²SCAN is typically 20 to 30% too narrow, by our tests."], "structure": {"cell": {"a": 6.135, "b": 9.523, "c": 9.905, "beta": 92.62}, "sites": [["Na", "8f", 0.0643, 0.3237, 0.1052], ["Zn", "4e", 0, 0.7297, 0.25], ["Si", "8f", 0.1523, 0.0145, 0.1384], ["O", "4a", 0, 0, 0], ["O", "4e", 0, 0.0922, 0.25], ["O", "8f", 0.151, 0.3791, 0.8911], ["O", "8f", 0.2282, 0.1378, 0.6925]], "relaxed_in": "r²SCAN", "starting_structure": "a calculated one from the Materials Project"}, "values": {"mean_charges_e": {"Na": 0.89, "Zn": 1.34, "Si": 3.32, "O": -1.63}, "charges_of_unlike_sites_e": {"O1": -1.72, "O2": -1.7, "O3": -1.58, "O4": -1.59}, "mean_basin_volumes_Å3": {"Na": 9.1, "Zn": 11.4, "Si": 2.8, "O": 18.1}}, "ground_state": {"method": "r²SCAN", "program": "our DFT code", "energy_above_hull_meV_per_atom": 13, "magnetic_order": "none"}, "notes_on_the_results": {"notes": ["The remaining notes are on the crystal's structure and ground state.", "The crystal lies 13 meV per atom above another structure of this formula, a measured one (COD 1527135) in space group Fdd2."]}, "run_times": {"this_property": ["Our DFT code, r²SCAN single point with Bader charges (22 atoms, 128 k-points): 11 s on 16 vCPUs (AMD EPYC)."]}}